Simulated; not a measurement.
{"formula": "SiTe", "space_group": "Cmc2_1", "property": "effective masses", "method": {"name": "r²SCAN+rVV10 without spin–orbit coupling or phonons, as the bare bands' conductivity masses, averaged over each edge's carriers at 300 K", "program": "The DFT code and BoltzTraP2 26.3.1", "known_error": "In our tests against HSE06 with spin–orbit coupling, r²SCAN's mean masses were 8% off for the electrons of 12 semiconductors and 13% off for the holes of nine, which were mostly too light."}, "notes": ["The layers lie in the ac plane.", "A carrier's mass is the harmonic mean over directions.", "The distance to the next band is the least at one k-point, among the states within 0.1 eV of the edge.", "Spin–orbit coupling on its heavy atoms can change the masses markedly.", "Coordinates of k are in the reciprocal axes of the conventional cell.", "The remaining notes are on the crystal's structure and ground state.", "Without spin–orbit coupling, a narrow gap in r²SCAN+rVV10 of a compound of Sb, Te, Hg or Tl can be too wide as well as too narrow."], "caution": "Some of these results are doubtful; see the notes after them.", "structure": {"cell": {"a": 3.839, "b": 14.692, "c": 4.066}, "sites": [["Si", "4a", 0, 0.0414, 0], ["Te", "4a", 0, 0.3496, 0.3936]], "relaxed_in": "r²SCAN+rVV10", "starting_structure": "a calculated one from the Alexandria database"}, "values": {"electron_mass_mₑ": 0.25, "electron_masses_by_direction_mₑ": {"along c": 0.16, "along b": 0.32, "along a": 0.4}, "electron_mass_within_layers_mₑ": 0.23, "electron_density_of_states_mass_mₑ": 0.53, "effective_density_of_conduction_states_at_300_K_per_cm3": 9.8e+18, "conduction_bottom_at": "zone-boundary point k = (0.5, 0.5, 0)", "distance_to_the_next_conduction_band_eV": 0.91, "hole_mass_mₑ": 0.66, "hole_masses_by_direction_mₑ": {"along c": 0.3, "along b": 1.2, "along a": 2.4}, "hole_mass_within_layers_mₑ": 0.54, "hole_density_of_states_mass_mₑ": 3.5, "effective_density_of_valence_states_at_300_K_per_cm3": 1.6e+20, "valence_top_at": "near k = (0, 0.78, 0.1)", "distance_to_the_next_valence_band_eV": 0.26}, "ground_state": {"method": "r²SCAN+rVV10", "program": "dft", "energy_above_hull_meV_per_atom": 58, "magnetic_order": "none"}, "notes_on_the_results": {"notes": ["HSE06 puts the valence top near k = (0.13, 1, 0.07), so the holes' masses may differ from these."]}, "run_times": {"this_property": ["r²SCAN+rVV10 single point with band energies, 5 runs (4 atoms, 216 k-points): from 6 s (bands at 23 k-points) to 18 s (bands at 260 k-points) on 4 vCPUs (AMD EPYC), summing to 58 s.", "r²SCAN+rVV10 single point with band energies, 2 runs (4 atoms, 216 k-points, bands at 320 k-points): 11 to 12 s each on 16 vCPUs.", "BoltzTraP2, band interpolation and Boltzmann transport (4 atoms, 3 bands, 618 irreducible k-points): 28 s on 4 vCPUs (Intel Xeon).", "Together these used 12 vCPU-minutes."]}}